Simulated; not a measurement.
{"material": "amorphous Hf₅₄Si₃₆Al₁₀ oxide", "nominal_atomic_percent": {"Al": 3.39, "Hf": 18.31, "O": 66.1, "Si": 12.2}, "how_its_cells_were_made": "The learned potential PET-MAD-S 1.6 cooled 6 melts of about 100 atoms (starting temperature 4100 to 4500 K) at 91 to 99 K/ps, with its pressure corrected to DFT's, to 45% of their starting temperature, and then to 300 K in a few ps. VASP, in r²SCAN+rVV10 without spin, then relaxed each glass's atoms and volume at 0 K. Springs kept the hot anions from pairing. So fast a quench leaves more disorder than a real glass has, and the composition may really crystallise or unmix.", "cell": "Number 1 of 6. One cell's values scatter about the glass's.", "atoms_in_the_cell": {"Al": 4, "Hf": 18, "O": 66, "Si": 12}, "structure": {"method": "A learned potential's quench, last relaxed in r²SCAN+rVV10 by our DFT code.", "cubic_cell_side_angstrom": 10.756, "positions_angstrom": {"Al": [[9.51, 4.45, 7.89], [1.89, 2.56, 1.18], [1.46, 0.85, 7.39], [9.73, 4.42, 3.53]], "Hf": [[2.84, 7.87, 2.95], [6.83, 9.62, 3.09], [3.99, 2.35, 6.6], [1.98, 0.46, 4.4], [5.27, 6.66, 0.94], [0.34, 6.17, 0.68], [2.51, 8.11, 10.43], [6.66, 1.36, 10.5], [9.54, 2.71, 10.61], [3.91, 0.29, 1.27], [4.19, 2.81, 3.42], [9.4, 1.53, 5.76], [3.75, 5.66, 6.25], [6.16, 4.62, 8.72], [8.98, 10.68, 8.7], [7.86, 8.28, 0.05], [4.4, 10.37, 8.4], [7.72, 2.13, 3.14]], "O": [[4.85, 8.12, 3.47], [0.1, 10.15, 1.77], [1.93, 4.8, 6.86], [5.55, 5.79, 2.72], [8.06, 1.7, 9.16], [2.73, 3.38, 10.58], [8.16, 0.26, 3.6], [9.91, 6.13, 7.91], [5.47, 0.83, 7.08], [6.17, 8.48, 1.15], [0.97, 7.76, 1.89], [8.48, 9.16, 1.81], [1.8, 2.23, 6.26], [7.41, 3.87, 10.57], [3.91, 1.32, 4.85], [0.36, 5.2, 2.54], [9.56, 5.01, 0.22], [7.47, 10.19, 10.07], [7.3, 1.81, 5.42], [7.95, 1.7, 1.16], [5.65, 8.91, 7.85], [2.89, 7.55, 6.26], [8.41, 4.16, 2.29], [4.85, 0.17, 10.21], [9.88, 8.13, 3.59], [3.06, 1.17, 8.1], [0.1, 0.75, 4.75], [9.21, 5.73, 4.53], [5.39, 6.21, 5.31], [0.5, 8.33, 7.27], [2.61, 3.89, 2.44], [10.32, 3.45, 9.06], [2.69, 1.41, 2.63], [10.24, 3.44, 6.52], [6.75, 6.9, 9.42], [4.86, 6.25, 7.94], [9.07, 8.6, 8.68], [3.69, 3.86, 5.05], [6.21, 10.03, 5.02], [3.28, 6.77, 1.26], [0.89, 4.0, 4.51], [5.3, 2.75, 9.47], [1.96, 0.88, 0.37], [2.84, 9.05, 8.41], [9.78, 7.69, 0.62], [10.49, 0.78, 7.53], [4.72, 2.43, 1.15], [6.05, 3.06, 3.44], [7.32, 7.56, 3.97], [5.59, 0.24, 2.29], [10.19, 0.69, 10.27], [2.51, 6.12, 4.0], [1.5, 6.53, 9.95], [2.05, 10.24, 6.37], [4.95, 4.93, 10.58], [0.18, 2.76, 1.24], [9.3, 2.83, 4.16], [8.11, 0.04, 6.84], [4.84, 3.98, 7.26], [3.17, 9.27, 1.31], [1.01, 9.42, 10.15], [8.97, 7.85, 6.09], [7.43, 6.33, 0.99], [4.47, 7.86, 9.94], [7.78, 4.36, 7.79], [2.15, 9.44, 3.85]], "Si": [[10.13, 8.67, 2.04], [0.64, 10.67, 0.32], [1.73, 4.86, 3.39], [4.31, 3.41, 10.65], [5.79, 6.83, 3.92], [8.08, 4.89, 0.88], [1.04, 3.71, 6.12], [5.45, 7.55, 8.67], [2.04, 8.67, 6.99], [9.78, 7.66, 7.5], [6.71, 0.4, 6.01], [8.89, 7.29, 4.57]]}}, "density": {"method": "The volume that VASP's r²SCAN+rVV10 gave after the learned potential's quench.", "known_error": "It was 4% from the measured density (root mean square) in 45 oxide glasses and dense films.", "g_per_cm3": 6.29}, "thermal_conductivity": {"method": "Calculated by the harmonic theory of Allen and Feldman, in r²SCAN+rVV10 without spin, by our plane-wave PAW DFT code. That relaxed the cell's atoms again at its volume, to 0.003 eV/Å, and found its force constants by perturbation theory, at 500 eV and Γ. They were interpolated to 4×4×4 wavevectors, with the long-ranged forces of the Born charges. A mode's diffusivity sums its couplings to the others by the heat flux, and we gave that sum's delta function a Gaussian's standard deviation of 1.3 meV, which is four spacings of the lower half of the modes. The modes have Bose–Einstein statistics, and the structure is frozen at every temperature. Anharmonicity, the long free paths of sound waves, any electrons' heat and a film's interfaces are left out.", "known_error": "It usually reads low, and it failed its check on films. For about 55 bulk oxide glasses at room temperature, it gave a median 0.8 of the measured value, and 0.65 to 1.1 for eight in ten. About a quarter of those were measured as diffusivities, which we multiplied by our own heat capacities. For 19 oxide and nitride films the median was 0.8 too, but that range was 0.5 to 1.6, and it predicted the changes between one laboratory's films no better than assuming none. In–Zn and In–Ga–Zn oxides read 0.45 to 0.75, and no oxide of Hf or Zr could be checked. Other temperatures are nearly unchecked, and the cold values can be much lower still, as Si₃N₄'s was at 100 K.", "at_300_k_w_per_m_k": 0.68, "along_x_y_and_z_at_300_k_w_per_m_k": [0.734, 0.663, 0.642], "by_temperature_w_per_m_k": {"100 K": 0.338, "150 K": 0.463, "200 K": 0.556, "250 K": 0.627, "300 K": 0.68, "400 K": 0.751, "500 K": 0.794, "600 K": 0.82}}, "dielectric_response": {"method": "Perturbation theory in r²SCAN+rVV10 by our DFT code, on a shifted 2×2×2 mesh, with the ions' part from the harmonic modes at Γ. One soft mode can dominate that part in a cell.", "known_error": "These weren't themselves checked against measurements. In 356 oxide cells both constants were a median 2% above those of a method in VASP, whose static constant erred by about 25% against measured oxides. That one was 1.6 to 1.8 times too high for five of nine films with much La or Zr, and only 0.4 to 0.6 of the four highest measured constants, those of Nb₂O₅, SrTa₂O₆, LaLuO₃ and a bismuth borate.", "electronic_dielectric_constant": 3.41, "static_dielectric_constant": 11.4, "mean_born_charges_e": {"Al": 3.04, "Hf": 4.69, "O": -2.09, "Si": 3.43}}, "run_times": ["r²SCAN+rVV10 relaxation, perturbation theory with a field and Allen–Feldman sums in our DFT code (100 atoms): 610 s on 16 vCPUs (AMD EPYC)."]}